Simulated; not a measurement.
{"formula": "ZnMn2O4", "space_group": "I4_1/amd", "property": "electronic permittivity and Born charges", "method": {"name": "HSE06 perturbation theory, with the ions held, on the structure from r²SCAN+U (U = 1.7 eV on Mn), in its magnetic order and averaged over that order's domains", "program": "dft", "known_error": "In our tests of HSE06 on 15 magnetic insulators, beside four in which it gave no value or didn't finish, the electronic permittivity was typically 6% from the measured one, and no crystal's mean error was much over 10%, except in two compounds of Eu, whose values were 20 and 51% too high."}, "notes": ["The indices and the reflectance, at normal incidence, hold well below the gap and above the vibrations, and the polarisability is by Clausius and Mossotti's relation. A single permittivity is a mean over directions, and the single index and the reflectance follow from the mean electronic permittivity. The principal indices are listed lowest first, and the birefringence is their spread.", "Tensors have x along a and y in the plane of a and b, and a Born tensor is that of the atom at its site's listed position, with a row for each direction of the field.", "The structure's stability wasn't tested in HSE06.", "The remaining notes are on the crystal's structure and ground state.", "In our tests on oxides, the gap in r²SCAN with a U missed measured ones by 0.5 eV on average, and was about as often too wide as too narrow.", "r²SCAN+U can choose the wrong magnetic order, or give one to a crystal that really has none."], "caution": "Some of these results are doubtful; see the notes after them.", "values": {"electronic_permittivity": 4.52, "refractive_index": 2.13, "principal_refractive_indices": [1.953, 2.207, 2.207], "birefringence": 0.254, "reflectance_below_the_gap": 0.13, "electronic_polarisability_Å3_per_formula_unit": 9.77, "electronic_permittivity_tensor": [[4.87, 0, 0], [0, 4.87, 0], [0, 0, 3.81]], "born_charges_e": [{"site": "Zn", "mean": 2.39, "tensor": [[2.47, 0, 0], [0, 2.47, 0], [0, 0, 2.21]]}, {"site": "Mn", "mean": 3.05, "tensor": [[2.28, 0, 0], [0, 4.39, -0.57], [0, -0.3, 2.46]]}, {"site": "O", "mean": -2.12, "tensor": [[-2.48, 0, 0], [0, -2.09, -0.18], [0, -0.17, -1.78]]}]}, "measured": ["Measured: refractive index 2.14 (hetaerolite, at 589 nm, along c).", "Measured: refractive index 2.1 (at 589 nm, least principal value).", "Measured: refractive index 2.35 (at 589 nm, middle principal value)."], "structure": {"origin_choice": 2, "cell": {"a": 5.721, "c": 9.265}, "sites": [["Zn", "4a", 0, 0.75, 0.125], ["Mn", "8d", 0, 0, 0.5], ["O", "16h", 0, 0.0237, 0.2546]], "relaxed_in": "r²SCAN+U (U = 1.7 eV on Mn)", "starting_structure": "a measured one from the Crystallography Open Database"}, "ground_state": {"method": "r²SCAN+U", "program": "dft", "energy_above_hull_meV_per_atom": 0, "magnetic_order": "antiferromagnetic"}, "notes_on_the_results": {"notes": ["Where the gap without exact exchange is narrow or closed, as it is here, HSE06's electronic permittivity can be far off.", "The remaining notes are on the crystal's structure and ground state.", "In its magnetic order, a distortion strains the crystal by up to 0.4%, which is averaged out in the structure that is given."]}, "run_times": {"this_property": ["HSE06 single point (14 atoms, 3×3×3 k-mesh, spin-polarised): 43 s on 16 vCPUs (AMD EPYC).", "HSE06 DFPT permittivity and Born charges with their ground state (14 atoms, 3×3×3 k-mesh, spin-polarised): 4.3 min on 16 vCPUs (AMD EPYC).", "Together these used 81 vCPU-minutes."]}}